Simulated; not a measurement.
{"formula": "Cd", "space_group": "P6_3/mmc", "property": "relaxed structure and ground state", "method": {"name": "optB86b-vdW", "program": "VASP 6.6.1", "in_general": "The crystal is relaxed with density functional theory in VASP, a plane-wave PAW code, using optB86b-vdW, a nonlocal van der Waals functional, with spin. DFT starts from a learned potential's guess (PET-MAD or PET-OMat) where that lies near the starting structure, and from the starting structure too where the guess goes far. A few collinear magnetic orders are tried wherever a moment survives, and the relaxation keeps the starting symmetry unless such an order lowers it. All this is at 0 K, for perfectly ordered crystals, without zero-point energy, spin–orbit coupling or a Hubbard U. VASP gives the energies, forces and stresses, and our own optimiser moves the atoms and the cell, with the stress corrected for the finite cutoff."}, "values": {"volume_Å3_per_atom": 21.62, "density_g_per_cm3": 8.63, "formation_energy_eV_per_atom": 0.0, "band_gap_eV": 0.0, "magnetic_order": "none"}, "structure": {"cell": {"a": 2.988, "c": 5.594}, "sites": [["Cd", "2c", "1/3", "2/3", 0.25]], "relaxed_in": "optB86b-vdW", "starting_structure": "a measured one from the Crystallography Open Database", "before_relaxation": {"space_group": "P6_3/mmc", "cell": {"a": 2.979, "c": 5.618}, "sites": [["Cd", "2c", "1/3", "2/3", 0.25]]}}, "measured": ["Measured at an unlisted temperature: a = 2.979 Å and c = 5.618 Å (Wyckoff, Crystal Structures, volume 1, 1963; COD 9008490). The relaxed volume is 0.2% larger."], "notes_on_the_results": {"notes": ["Relaxed Cd: space group P6_3/mmc, 2 atoms in the primitive cell, 21.62 Å³ per atom, 8.63 g/cm³", "Neighbours: Cd has 12 Cd (6 at 2.99 and 6 at 3.29 Å) [anticuboctahedron].", "Formation energy: 0.000 eV per atom, from hcp Cd (space group P6_3/mmc).", "Magnetism: no moments. No lower state came from starting with parallel spins.", "Band gap (optB86b-vdW): none, so it is a metal. The density of states at the Fermi level, averaged over about 0.1 eV, is 0.25 per eV per atom."]}, "run_times": {"this_calculation": ["VASP, optB86b-vdW single point, 3 runs (2 atoms, light settings): from 9 s (1,183 k-points) to 22 s (1,183 k-points, spin-polarised) on 16 vCPUs (AMD EPYC), summing to 43 s.", "The learned potential PET-OMat, finite-difference Hessian to precondition DFT's relaxation, 3 runs (2 atoms): 7 to 8 s each on 4 vCPUs (Intel Xeon), summing to 22 s.", "VASP, optB86b-vdW relaxation, 3 runs (2 atoms): from 66 s (3,000 k-points, 3 steps) to 2.6 min (1,372 k-points, 6 steps) on 16 vCPUs (AMD EPYC), summing to 5.0 min.", "VASP, optB86b-vdW single point with band energies (2 atoms, 1,183 k-points, bands at 216 k-points): 28 s on 16 vCPUs (AMD EPYC).", "Together these used 1.7 vCPU-hours."]}}